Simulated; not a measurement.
{"formula": "Sc2Pt2Ga", "space_group": "Immm", "property": "electric field gradients and quadrupole couplings", "method": {"name": "r²SCAN", "program": "dft", "known_error": "These runs use's own PAW data, which differ from the ground state's."}, "notes": ["The gradients are for atoms at rest. Vzz is the tensor's principal value of largest size. A coupling is the size of eQVzz/h, for the isotope's tabulated quadrupole moment Q (Stone, IAEA, INDC(NDS)-0833, 2021).", "Spin–orbit coupling is left out, which can move the gradients at and beside Pt. In our tests it moved some heavy elements' by next to nothing, and Bi's in Bi₂Se₃ by over half.", "We haven't compared a gradient at Pt with measurement, so the known error doesn't cover it."], "caution": "Some of these results are doubtful; see the notes after them.", "structure": {"cell": {"a": 4.255, "b": 5.489, "c": 7.773}, "sites": [["Sc", "4i", 0, 0, 0.3024], ["Pt", "4g", 0, 0.2618, 0], ["Ga", "2b", 0, 0.5, 0.5]], "relaxed_in": "r²SCAN", "starting_structure": "a guess, made by putting other elements into a known structure and scaling its cell"}, "values": {"sites": {"Sc": {"Vzz_1e21_V_per_m2": -1.62, "asymmetry": 0.66, "isotope": "45Sc", "quadrupole_coupling_size_MHz": 8.62, "highest_NQR_line_MHz": 1.76}, "Pt": {"Vzz_1e21_V_per_m2": 32.3, "asymmetry": 0.27, "Vzz_axis": "along c"}, "Ga": {"Vzz_1e21_V_per_m2": 11.6, "asymmetry": 0.59, "isotope": "69Ga", "quadrupole_coupling_size_MHz": 47.9, "highest_NQR_line_MHz": 25.3}}}, "ground_state": {"method": "r²SCAN", "program": "dft", "energy_above_hull_meV_per_atom": 72, "magnetic_order": "none"}, "notes_on_the_results": {"notes": ["By Löwdin's projections in the DFT code, Pt's d orbitals hold 8.98 electrons, and dxy + dx²−y² − (dxz + dyz)/2 − dz² is −0.07, with z along the axis of Vzz. These counts move charge from anions to cations, so they compare only between sites with like neighbours, and to about 0.03 electron. A positive imbalance makes Vzz more positive, but uneven p orbitals, which aren't counted, often outweigh it.", "The gradient at Pt is what is left of large parts that cancel.", "At Sc and Ga, a coarser mesh of k-points may change the gradient by up to a quarter, or by 0.04 × 10²¹ V/m² where it is small."]}, "run_times": {"this_property": ["r²SCAN single point with electric field gradients (5 atoms, 4,608 k-points): 70 s on 4 vCPUs (Intel Xeon).", "r²SCAN single point with electric field gradients on a coarser k-mesh as a check (5 atoms, 2,025 k-points): 18 s on 4 vCPUs (Intel Xeon).", "r²SCAN single point (5 atoms, 1,152 k-points): 25 s on 4 vCPUs (AMD EPYC).", "Together these used 7.5 vCPU-minutes."]}}